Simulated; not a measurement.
{"formula": "Bi2Ga4O9", "space_group": "Pbam", "property": "lattice thermal conductivity", "of": {"temperature_K": 300}, "method": {"name": "harmonic phonons by finite displacements in r²SCAN", "program": "Our DFT code for the forces and phonopy 4.13 for the interpolation, with our own scripts for the force constants and sums", "known_error": "In our tests of r²SCAN, 11 of 136 crystals with a measured structure had an imaginary mode, and in 7 crystals whose lowest mode was at 20i to 73i cm⁻¹, VASP's lay within 9 cm⁻¹ of it."}, "notes": ["The vibrations are calculated without spin–orbit coupling, which can shift them with such heavy atoms.", "The remaining notes are on the crystal's structure and ground state.", "With spin–orbit coupling a gap in r²SCAN is usually too narrow, so it needn't be nearer the real one than the gap without."], "caution": "Some of these results are doubtful; see the notes after them.", "structure": {"cell": {"a": 7.965, "b": 8.311, "c": 5.906}, "sites": [["Bi", "4g", 0.1748, 0.3297, 0], ["Ga", "4e", 0, 0, 0.2582], ["Ga", "4h", 0.1492, 0.6632, 0.5], ["O", "2d", 0, 0.5, 0.5], ["O", "4g", 0.1473, 0.0685, 0], ["O", "4h", 0.1321, 0.0927, 0.5], ["O", "8i", 0.1301, 0.7929, 0.2433]], "relaxed_in": "r²SCAN", "starting_structure": "a calculated one from the Materials Project"}, "values": {"conductivity_W_per_m_K": null}, "ground_state": {"method": "r²SCAN", "program": "our DFT code", "energy_above_hull_meV_per_atom": 0, "magnetic_order": "none"}, "notes_on_the_results": {"notes": ["No conductivity was calculated, since the Boltzmann equation needs every phonon to be real.", "There are imaginary modes at 4 of the 8 wavevectors that were calculated. The lowest calculated mode is 38i cm⁻¹ at Γ. It has 56% of its kinetic energy on O and 35% on Bi, and moves the atoms mostly along c. O moves furthest. So the crystal would distort at 0 K, unless zero-point motion prevents it. Heat can make such a structure stable, which harmonic phonons can't show.", "The remaining notes are on the crystal's structure and ground state.", "The crystal's relaxation began in space group Pnma with 60 atoms in the primitive cell, and ended within 0.03 Å of the higher symmetry of space group Pbam.", "The ground state's band edges weren't searched for again with spin–orbit coupling, so its gap with that may be too wide.", "Without spin–orbit coupling, a wide gap in r²SCAN of an oxide of Bi is typically within about 10% of the measured edge of absorption."]}, "run_times": {"this_property": ["Our DFT code, r²SCAN single point (30 atoms, 32 k-points): 30 s on 4 vCPUs (AMD EPYC).", "Our DFT code, r²SCAN single point, 121 runs: from 9 s (30 atoms, 32 k-points) to 47 s (60 atoms, 16 k-points) on 16 vCPUs (AMD EPYC), summing to 61 min.", "Our DFT code, r²SCAN DFPT permittivity and Born charges with their ground state (30 atoms, 24 k-points, further k-points of its own for the field's response): 40 s on 16 vCPUs (AMD EPYC).", "phonopy, phonon spectrum and thermal properties from given force constants (30 atoms): 6 s on 4 vCPUs (AMD EPYC).", "phonopy, phonon density of states from given force constants (30 atoms): 3 s on 4 vCPUs (AMD EPYC).", "Together these used 16 vCPU-hours."]}}